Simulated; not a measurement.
{"material": "amorphous Al₇₁Si₂₉ oxynitride with 43% N", "family": "silicate glasses and oxynitrides", "design": {"base": "Al", "second": "Si", "second_percent": 29, "third": null, "third_percent": 0, "fourth": null, "fourth_percent": 0, "nitrogen": 43}, "nominal_atomic_percent": {"Al": 30.16, "N": 24.73, "O": 32.78, "Si": 12.32}, "method": "The learned potential PET-MAD-S 1.6 cooled 6 melts of about 100 atoms (starting temperature 3700 to 4100 K) at 82 to 91 K/ps, with its pressure corrected to DFT's, to 45% of their starting temperature, and then to 300 K in a few ps. r²SCAN+rVV10 then relaxed each glass's atoms and volume at 0 K. Springs kept the hot anions from pairing. So fast a quench leaves more disorder than a real glass has, and the composition may really crystallise or unmix. VASP then calculated the cells in r²SCAN+rVV10 at one k-point, without spin. A cell counts as relaxed if no force is over 0.15 eV/Å. A learned potential proposes how the ions follow a strain or a field, and directions in which it slides are pinned. That can leave one cell's modulus a fifth too high. The moduli are Voigt's averages, an upper bound. Neighbours are counted within 1.32 times the cation's usual distance to its three nearest anions, and their means are over the cations. The mean bond length averages each kind of bond's median. The formation energy is from the elements' crystals and molecules, whose runs had their own cutoff and k-meshes, with no correction. The electrons' responses are plain r²SCAN's. The spectrum is of independent electrons on a finer mesh, with the empty bands raised by HSE06's shift. Tauc's line is fitted where α is 30,000 to 200,000 per cm, and no gap is given where it ends well below the cells' lowest transitions. The index is at 633 nm, from ε∞ in a finite field, with that spectrum's dispersion.", "check_against_measurements": {"summary": "Against measurements on dense films and bulk glasses of oxides and oxynitrides, this method's mean error, and its root-mean-square error in a change, were: density 1% low and 5% (45 cases); Young's modulus 18% low and 21% (29 cases); index 1% high and 3% (34 cases); dielectric constant κ 3% low and 37% (76 cases); Tauc gap 13% low and 23% (31 cases, and 1 with no value). Over amorphous materials of all sorts, they were 1% high and 2% for 50 bond lengths, and 1% high and 13% for 53 coordination numbers. No formation energy or thermal conductivity was compared.", "properties": {"density": {"bar": "met", "least_change_taken_as_resolved": "12%"}, "Young's modulus": {"bar": "missed, with an error in a change of 21% (23% among films), against a bar of 11% and 64% for predicting no change", "least_change_taken_as_resolved": "26%"}, "refractive index": {"bar": "missed, with an error in a change of 4.1% among films, against a bar of 3.5% and 19% for predicting no change", "least_change_taken_as_resolved": "7%"}, "dielectric constant κ": {"bar": "missed, with an error in a change of 37% (45% among films), against a bar of 15% and 90% for predicting no change", "least_change_taken_as_resolved": "57%"}, "Tauc gap": {"bar": "missed, with an error in a change of 23%, against a bar of 9% and 39% for predicting no change", "least_change_taken_as_resolved": "26%"}, "mean bond length": {"bar": "missed, with an error in a change of 2.7% among films, against a bar of 2% and 22% for predicting no change", "least_change_taken_as_resolved": "4%"}, "mean coordination number": {"bar": "missed, with an error in a change of 13% (15% among films), against a bar of 10% and 69% for predicting no change", "least_change_taken_as_resolved": "17%"}}}, "density_g_per_cm3": {"mean": 3.049, "standard_error": 0.02, "cells": 6}, "youngs_modulus_gpa": {"mean": 181.25, "standard_error": 5.09, "cells": 6}, "refractive_index": {"mean": 1.841, "standard_error": 0.004, "cells": 4}, "static_dielectric_constant": {"mean": 9.317, "standard_error": 0.091, "cells": 4}, "tauc_gap_ev": {"mean": 4.686, "standard_error": 0.027, "cells": 4}, "mean_coordination": {"mean": 4.272, "standard_error": 0.034, "cells": 6}, "mean_bond_length_angstrom": {"mean": 1.809, "standard_error": 0.004, "cells": 6}, "formation_energy_ev_per_atom": {"mean": -2.27, "standard_error": 0.01, "cells": 6}, "reuss_lower_bound_on_youngs_modulus_gpa": 166.272, "neighbours": {"Al": {"N": {"number": 1.961, "median_distance_angstrom": 1.882}, "O": {"number": 2.411, "median_distance_angstrom": 1.827}}, "N": {"Al": {"number": 2.385, "median_distance_angstrom": 1.882}, "Si": {"number": 1.176, "median_distance_angstrom": 1.724}}, "O": {"Al": {"number": 2.214, "median_distance_angstrom": 1.827}, "Si": {"number": 0.633, "median_distance_angstrom": 1.659}}, "Si": {"N": {"number": 2.351, "median_distance_angstrom": 1.724}, "O": {"number": 1.676, "median_distance_angstrom": 1.659}}}, "spectrum": {"note": "Near and below the gap it includes the defect states that so fast a quench leaves.", "photon_energy_ev": [3.7, 4.2, 4.7, 5.2, 5.7, 6.2, 6.7, 7.2, 7.7], "epsilon_2": [0.005, 0.014, 0.047, 0.095, 0.276, 0.497, 0.789, 1.225, 1.707]}, "notes_on_the_results": {"remarks": ["HSE06's highest filled and lowest empty levels at Γ, which may be a defect's, lie 4.21, 4.04, 4.02, 3.65 eV apart in the cells. It puts the six levels on each side of the gap 0.91 eV further apart, on average, than r²SCAN does.", "Tauc's line is fitted to the cells' mean r²SCAN spectrum of independent electrons, raised by that much, where α is 30,000 to 200,000 cm⁻¹. α first reaches 10,000 cm⁻¹ at 4.95 eV and 100,000 cm⁻¹ at 6.60 eV.", "The cells' own indices are 1.839, 1.853, 1.840, 1.833, and those cells' mean density is 3.070 g/cm³."]}, "run_times": ["melt and quench on the learned potential PET-MAD-S 1.6 (with VASP's single points, to correct its pressure), 6 runs (99 to 101 atoms): 7,157 to 7,454 s each on 4 vCPUs (AMD EPYC).", "r²SCAN+rVV10 relaxation in VASP, 6 runs (99 to 101 atoms): 201 to 348 s each on 16 vCPUs (AMD EPYC).", "r²SCAN response to a field in VASP, 4 runs (99 to 101 atoms): 656 to 964 s each on 16 vCPUs (AMD EPYC).", "r²SCAN+rVV10 force constants in VASP, 4 runs (99 to 101 atoms): 469 to 556 s each on 16 vCPUs (AMD EPYC, Intel Xeon).", "r²SCAN+rVV10 elastic constants in VASP, 6 runs (99 to 101 atoms): 706 to 1,037 s each on 16 vCPUs (AMD EPYC, Intel Xeon).", "HSE06 levels in VASP, 4 runs (99 to 101 atoms): 110 to 158 s each on 16 vCPUs (AMD EPYC).", "r²SCAN optical spectrum in VASP, 4 runs (99 to 101 atoms): 228 to 405 s each on 16 vCPUs (AMD EPYC, Intel Xeon)."]}